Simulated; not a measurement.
{"formula": "EuPdSi", "space_group": "P2_13", "property": "band gap", "method": {"name": "HSE06, without phonons or spin–orbit coupling", "program": "dft", "known_error": "In our tests HSE06 closed several narrow gaps, of up to 0.3 eV, and an optical one of 0.75 eV. A zero can also be false where the real crystal has a lower symmetry."}, "notes": ["The remaining notes are on the crystal's structure and ground state.", "r²SCAN puts Eu's filled 4f levels too high, which narrows the gap of a compound of divalent Eu or closes it, and its volume can be 5% too small.", "r²SCAN can choose the wrong magnetic order in a metal."], "caution": "The crystal's structure or ground state is in some doubt; see the notes after the results.", "values": {"band_gap_eV": 0.0}, "structure": {"cell": {"a": 6.425}, "sites": [["Eu", "4a", 0.1241, 0.1241, 0.1241], ["Pd", "4a", 0.4135, 0.4135, 0.4135], ["Si", "4a", 0.8313, 0.8313, 0.8313]], "relaxed_in": "r²SCAN", "starting_structure": "a calculated one from the Materials Project"}, "ground_state": {"method": "r²SCAN", "program": "dft", "energy_above_hull_meV_per_atom": 0, "band_gap_eV": 0.0, "magnetic_order": "ferromagnetic", "kind_of_order_is_decided_in_this_method": false}, "notes_on_the_results": {"notes": ["Neither spin has a gap at the Fermi level in HSE06.", "The remaining notes are on the crystal's structure and ground state.", "The magnetic order is undecided, since the lowest states are too close to rank with confidence."]}, "run_times": {"this_property": ["HSE06 single point with band energies, 2 runs (12 atoms, 54 k-points, bands at 6 k-points, spin-polarised): 4.0 to 5.5 min each on 16 vCPUs (AMD EPYC).", "PBEsol+U single point, 2 runs (12 atoms, 3×3×3 k-mesh, spin-polarised): 12 s each on 4 vCPUs (AMD EPYC).", "PBEsol+U search for the lowest filling of the orbitals (12 atoms, 3×3×3 k-mesh, spin-polarised, light settings): 36 s on 4 vCPUs (AMD EPYC).", "Together these used 2.6 vCPU-hours."]}}